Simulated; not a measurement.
{"formula": "Rb4Ce3InSe8", "space_group": "R-3m", "property": "a calculation that gave no result", "of": {"calculation": "magnetocrystalline anisotropy", "settings": {"functional": "r2SCAN", "self-consistent": false}}, "method": {"name": "magnetocrystalline anisotropy, for the crystal as relaxed in r²SCAN+rVV10", "program": "dft"}, "notes": ["The remaining notes are on the crystal's structure and ground state.", "r²SCAN leaves the 4f electron of trivalent Ce at the Fermi level, which can make an insulator a metal. A partly filled 4f shell has several states in r²SCAN, and a calculation can end in one that is up to 0.1 eV per atom above the lowest.", "r²SCAN+rVV10 can give a metal moments that are too large, or that the real one lacks, and can choose the wrong order."], "caution": "The crystal's structure or ground state is in some doubt; see the notes after the results.", "structure": {"cell": {"a": 8.632, "c": 23.703}, "sites": [["Rb", "3a", 0, 0, 0], ["Rb", "9e", 0.5, 0, 0], ["Ce", "9d", 0.5, 0, 0.5], ["In", "3b", 0, 0, 0.5], ["Se", "6c", 0, 0, 0.2348], ["Se", "18h", 0.1726, 0.8274, 0.1003]], "relaxed_in": "r²SCAN+rVV10", "starting_structure": "a calculated one from the Alexandria database"}, "ground_state": {"method": "r²SCAN+rVV10", "program": "dft", "energy_above_hull_meV_per_atom": 51, "magnetic_order": "ferromagnetic", "kind_of_order_is_decided_in_this_method": false}, "notes_on_the_results": {"notes": ["The anisotropy is not settled, since the spins' response to spin–orbit coupling could not be solved.", "The remaining notes are on the crystal's structure and ground state.", "The magnetic order is undecided, since the lowest states are too close to rank with confidence."]}, "run_times": {"this_calculation": ["r²SCAN single point with force-theorem magnetic anisotropy, stopped by an error (16 atoms, 108 k-points, spin-polarised): 3.2 min on 16 vCPUs (Intel Xeon)."]}}